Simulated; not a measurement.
{"formula": "Ti2InC", "space_group": "P6_3/mmc", "property": "the thermal expansion, the Grüneisen parameter, and the volume and bulk modulus when warm", "method": {"name": "quasi-harmonic phonons, starting from the crystal as relaxed in r²SCAN", "program": "The DFT code; the learned potential PET-OMAD; the learned potential PET-MAD; the learned potential PET-OMat", "settings": {"functional": "PBEsol", "axes": false}, "run_in": "PBEsol", "by_quantity": ["bulk modulus: PBEsol, Reuss's bound at 300 K, on the crystal relaxed again in that", "Grüneisen parameter: PBEsol, quasi-harmonic to first order, at 300 K, on the crystal relaxed again in that", "heat capacity: PBEsol, quasi-harmonic to first order, at constant pressure, with the electrons' part, if any, at 300 K, on the crystal relaxed again in that", "linear thermal expansion: PBEsol, quasi-harmonic to first order, at 300 K, on the crystal relaxed again in that; a mean over directions", "mean linear thermal expansion: PBEsol, quasi-harmonic to first order, on the crystal relaxed again in that; a mean over directions"], "in_general": "Phonons at a few wavevectors are calculated with the crystal pulled and pushed, after relaxing it in the chosen functional. Grüneisen's relation gives the expansion, at the volume of 0 K. Further anharmonicity and magnetic disorder are left out. For 50 simple crystals at 300 K, PBEsol and r²SCAN were typically 5–10% off measurement, and one time in ten a quarter off (Adachi, 2009; Corruccini and Gniewek, 1961; others). The DFT code gives the forces and stresses. Our own scripts take the compliance and the phonons by finite differences, and sum over the modes. Learned potentials, on structures that they relaxed, usually guide the choice of wavevectors and swelling.", "caveats": ["Learned potentials only chose its wavevectors and screened its stability.", "This first-order formula was chosen here over the full quasi-harmonic one because it matched measured expansions better, and this crystal may have been among those compared."]}, "values": {"mean_linear_thermal_expansion_at_300_K_by_PBEsol_in_10⁻⁶/K": 7.6, "mean_linear_thermal_expansion_from_300_to_1000_K_by_PBEsol_in_10⁻⁶/K": 8.6, "mean_Grüneisen_parameter_at_300_K_by_PBEsol": 1.35, "thermal_pressure_coefficient_at_300_K_by_PBEsol_in_MPa/K": 3.08, "Reuss_bulk_modulus_at_300_K_by_PBEsol_in_GPa": "133.2 (and 138.6 at 0 K without vibrations)", "heat_capacity_at_constant_pressure_at_300_K_by_PBEsol_in_J/(K·mol_of_atoms)": 20.5, "volume_at_300_K_with_vibrations_by_PBEsol_in_Å³_per_atom": "14.81 (and 14.67 without them)", "mean_linear_thermal_expansion_at_300_K_in_the_full_quasi-harmonic_approximation_by_PBEsol_in_10⁻⁶/K": 7.8, "share_of_the_positive_part_of_the_expansion_at_300_K_that_modes_with_a_negative_Grüneisen_parameter_cancel_by_PBEsol_in_%": 0}, "structure": {"cell": {"a": 3.132, "c": 14.138}, "sites": [["Ti", "4f", "1/3", "2/3", 0.5785], ["In", "2c", "1/3", "2/3", 0.25], ["C", "2a", 0, 0, 0]], "relaxed_in": "r²SCAN", "starting_structure": "a calculated one from the Materials Project"}, "notes_on_the_results": {"notes": ["Thermal expansion, quasi-harmonic to first order, in the DFT code with PBEsol, after relaxing the crystal again in that method, to 14.67 Å³ per atom. The phonons are frozen waves at 4 special wavevectors, in supercells of up to 32 atoms, with the crystal pulled and pushed by up to 0.8%. The wavevectors were chosen by the learned potentials PET-OMAD and PET-MAD, which give 8.4 and 5.8 × 10⁻⁶/K for the mean coefficient, on structures that the potentials relaxed and DFT didn't. In our tests such a set typically missed a denser one's mean coefficient by 1%, and one time in ten by 4%.", "At 300 K the mean linear coefficient is 7.6 × 10⁻⁶/K. The mean coefficient is 4.1 at 100 K, 6.5 at 200 K, 8.1 at 400 K, 8.4 at 500 K, 8.8 at 700 K, 9.0 at 1000 K and 9.1 at 1300 K, and averages 8.6 from 300 to 1000 K. The modes and the stiffness are kept as at 0 K, so a real crystal's coefficient usually rises further when hot.", "At 300 K the coefficient is the mean Grüneisen parameter, 1.35, times the heat capacity, 2.29 J/(K cm³), over three times the bulk modulus, 135.6 GPa by Reuss's bound, all at the volume that zero-point motion gives at 0 K. The first two multiply to the thermal pressure coefficient, by which the pressure rises at fixed volume: 3.08 MPa/K. The full quasi-harmonic approximation, which lets the crystal soften as it swells and here, as a simplification, takes each frequency as a straight line in the strain, gives 7.8 × 10⁻⁶/K, which is no surer.", "The lowest third of the modes, at 124 cm⁻¹ on average and with 74% of their kinetic energy on In, have a Grüneisen parameter of 1.68, and add 3.7 × 10⁻⁶/K to the mean coefficient. For the middle third (266 cm⁻¹, 96% on Ti) those are 1.21 and 2.4, and for the highest (553 cm⁻¹, 69% on C) 1.04 and 1.4. In our test, a finer set of wavevectors typically moved such a parameter by under 0.1, but by up to 0.4, and a frequency by up to 6%. No mode at these wavevectors has a negative Grüneisen parameter.", "Zero-point motion changes the static crystal's volume by +0.54%, and warming to 300 K by a further +0.43%, which makes 14.81 Å³ per atom. That takes the bulk modulus from the static crystal's 138.6 GPa to 133.2. The heat capacity at 300 K is 20.3 J/(K·mol of atoms) at constant volume, and 20.5 at constant pressure. Of each, 0.2 is the electrons'.", "The calculated modes' frequencies follow, in cm⁻¹ at the volume of 0 K, with each one's Grüneisen parameter under an even pressure in brackets. At A, which stands for 6.2% of the zone: 4 × 43 (1.77), 2 × 73 (2.04), 4 × 94 (2.06), 2 × 180 (2.30), 4 × 267 (1.02), 2 × 373 (1.05), 2 × 598 (0.93), 4 × 645 (1.00). At q = (1/4, 0, 1/2), which stands for 37.5% of the zone: 2 × 75 (1.87), 2 × 107 (1.44), 2 × 121 (1.78), 2 × 173 (1.18), 2 × 182 (1.61), 2 × 229 (1.48), 2 × 269 (1.07), 2 × 298 (1.17), 2 × 353 (1.05), 2 × 585 (0.97), 2 × 640 (1.03), 2 × 646 (1.01). At L, which stands for 18.8% of the zone: 2 × 81 (1.80), 2 × 123 (2.05), 2 × 147 (1.46), 2 × 227 (1.28), 2 × 252 (0.84), 2 × 254 (1.38), 2 × 271 (1.50), 2 × 315 (0.98), 2 × 342 (1.18), 2 × 558 (1.03), 2 × 641 (1.02), 2 × 656 (1.06). At q = (1/4, 1/4, 1/2), which stands for 37.5% of the zone: 2 × 107 (1.54), 2 × 123 (2.11), 2 × 136 (1.49), 2 × 219 (1.05), 2 × 245 (1.39), 2 × 264 (1.57), 2 × 299 (0.92), 2 × 306 (1.11), 2 × 337 (1.07), 2 × 560 (1.03), 2 × 651 (1.01), 2 × 654 (1.05). Here q is in the reciprocal axes of the conventional cell.", "In DFT the crystal is stable at the wavevectors that were calculated, near the volume that zero-point motion gives it, and hasn't been tested elsewhere. The electrons are smeared by 0.25 eV, which can hide an instability that comes from states near the Fermi level. The crystal is stable throughout the zone in the learned potentials PET-OMAD, PET-MAD and PET-OMat, on structures that the potentials relaxed and DFT didn't. Left out are defects, melting and other changes of phase, and any anharmonicity beyond the modes' shift with strain."], "on_the_method": {"caveats": ["The wavevectors were chosen by the learned potentials PET-OMAD and PET-MAD, which give 8.4 and 5.8 × 10⁻⁶/K for the mean coefficient, on structures that the potentials relaxed and DFT didn't. In our tests such a set typically missed a denser one's mean coefficient by 1%, and one time in ten by 4%.", "For the middle third (266 cm⁻¹, 96% on Ti) those are 1.21 and 2.4, and for the highest (553 cm⁻¹, 69% on C) 1.04 and 1.4. In our test, a finer set of wavevectors typically moved such a parameter by under 0.1, but by up to 0.4, and a frequency by up to 6%."]}}, "run_times": {"this_calculation": ["PBEsol single point, 24 runs: from 4 s (8 atoms, 128 k-points) to 54 s (16 atoms, 132 k-points) on 4 vCPUs, summing to 12 min.", "PBEsol single point, 14 runs (32 atoms): from 20 s to 47 s (both of those: 60 k-points) on 16 vCPUs, summing to 7.7 min.", "PBEsol relaxation (8 atoms, 432 k-points, 6 steps): 7 s on 4 vCPUs (AMD EPYC).", "The learned potential PET-OMAD, relaxation, and quasi-harmonic phonons in supercells (8-atom unit cell): 66 s on 4 vCPUs (AMD EPYC).", "The learned potential PET-MAD, relaxation, and quasi-harmonic phonons in supercells (8-atom unit cell): 72 s on 4 vCPUs (AMD EPYC).", "The learned potential PET-OMat, relaxation, and quasi-harmonic phonons in supercells (8-atom unit cell): 64 s on 4 vCPUs (AMD EPYC).", "Together these used 3.1 vCPU-hours."]}}